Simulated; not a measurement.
{"formula": "La5CoIn2", "space_group": "Pbam", "property": "orbital make-up of the electronic states", "method": {"name": "r²SCAN, with Löwdin's projections of the states", "program": "our DFT code", "known_error": "In our tests on 61 crystals, our DFT code and VASP agreed within 0.05 eV on a centre and 1 point on a share nine times in ten, but another choice of orbitals often changes a share by 10 to 60% of itself, and typically moves a centre by 0.1 eV, or by 0.3 for an early metal's d and 0.7 for a metal's p."}, "notes": ["Our DFT code projects the states on free atoms' orbitals, made orthogonal by Löwdin's method, and our own script averages over energy, so counts and shares are approximate.", "A shell's centre is the mean energy of the middle 80% of its filled states, over all its element's atoms, and its marks are the means around their 10% and 90% points. Its count includes its share of the bonds, so a formally empty shell has one too.", "Energies are from the Fermi level, and states are counted down to −12 eV, or −17 for La 5d, In 5s and In 5p. A shell may have gaps between its marks, so its centre is a mean and needn't be a level. Weight in a distant band can pull a mark far out, and the centre too.", "Densities of states are of both spins, and are converged to about 5%, except beside narrow peaks and in dips. Those at the Fermi level are averaged over about 0.1 eV, so beside a steep edge they take in its tail.", "The rest of the states lies in shells that aren't named, such as most elements' outer s, or in no orbital, as between the atoms. Most metals' empty p shells aren't projected on, so their neighbours' counts and shares take in part of that weight.", "The d shell of La is wide enough to take in part of the neighbours' states, so its weight in the filled states and at the Fermi level can be too high.", "The f shell of La is empty in the free atom, so its count is mixed in from other states, and its weight in the filled states and at the Fermi level depends much on the projection.", "These states are calculated without spin–orbit coupling, which would split In 5p.", "The remaining notes are on the crystal's structure and ground state.", "r²SCAN puts the magnetic metals Cr, Fe and Co too low in energy beside many of their compounds, so one that has been made can seem unstable, most of all where that element is among its competing phases."], "caution": "The crystal's structure or ground state is in some doubt; see the notes after the results.", "values": {"filled_shells": {"La 5d": {"electrons_per_atom": 2.2, "centre_eV": -1.31, "lower_mark_eV": -3.6, "upper_mark_eV": -0.3}, "La 4f": {"electrons_per_atom": 0.1, "centre_eV": -1.07, "lower_mark_eV": -2.5, "upper_mark_eV": -0.2}, "Co 3d": {"electrons_per_atom": 7.9, "centre_eV": -1.76, "lower_mark_eV": -2.2, "upper_mark_eV": -1.0}, "In 5s": {"electrons_per_atom": 1.2, "centre_eV": -5.17, "lower_mark_eV": -5.7, "upper_mark_eV": -4.1}, "In 5p": {"electrons_per_atom": 2.2, "centre_eV": -1.05, "lower_mark_eV": -2.1, "upper_mark_eV": -0.2}}, "states_at_the_fermi_level_per_eV_per_atom": 0.88, "mean_states_per_eV_per_atom_in_ranges_from_the_fermi_level": {"−1.5 to 0 eV": 1.09, "−0.3 to 0 eV": 0.98, "0 to 0.3 eV": 1.0, "0 to 1.5 eV": 1.14}, "shares_at_the_fermi_level_percent": {"La 5d": 60, "In 5p": 21, "La 4f": 6, "Co 3d": 4, "the rest": 9}, "states_at_the_fermi_level_per_eV_per_atom_of_its_element": {"La 5d": 0.84, "La 4f": 0.088, "Co 3d": 0.31, "In 5s": 0.016, "In 5p": 0.74}}, "structure": {"cell": {"a": 8.236, "b": 12.392, "c": 4.96}, "sites": [["La", "2a", 0, 0, 0], ["La", "4g", 0.1199, 0.3116, 0], ["La", "4h", 0.1862, 0.5692, 0.5], ["Co", "2c", 0, 0.5, 0], ["In", "4h", 0.0836, 0.8324, 0.5]], "relaxed_in": "r²SCAN", "starting_structure": "a calculated one from the Alexandria database"}, "ground_state": {"method": "r²SCAN", "program": "our DFT code", "energy_above_hull_meV_per_atom": 45, "magnetic_order": "antiferromagnetic"}, "notes_on_the_results": {"notes": ["Within 1.5 eV of the Fermi level the density of states, per eV and atom and averaged over about 0.1 eV, is highest (1.37) at +1.25 eV. Within 1.5 eV of the Fermi level it is lowest (0.79) at +0.50 eV.", "The remaining notes are on the crystal's structure and ground state.", "DFT often gives a metal weak moments that the real one lacks, so this one's may not be real."]}, "run_times": {"this_property": ["Our DFT code, r²SCAN single point with density of states, 2 runs (32 atoms, 60 k-points, 336-point k-mesh for the density of states, spin-polarised): 12 to 17 min each on 16 vCPUs (AMD EPYC)."]}}